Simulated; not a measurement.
{"material": "P6₃/mmc Ti₂AlC(0001) on P-6m2 WC(10-11)", "family": "joints between two conductors", "design": {"substrate": "WC", "film": "Ti2AlC", "fit": 1}, "method": "One abrupt interface between two stoichiometric slabs in vacuum, at 0 K, with the film strained to the substrate. Indices are on the axes of each space group's standard setting. Each crystal was relaxed beforehand in r²SCAN+rVV10 in VASP. The learned potential PET-MAD ranked its faces and endings, and with D3 chose the arrangement, and but for magnetic metals and some other magnets set the film's thinning and inner displacements and each slab's far face, which DFT holds as they are. r²SCAN+rVV10 in our DFT code (PAW, 480 eV, dipole correction) relaxed up to 6 Å on each side of the interface, and the same atoms of each slab alone, for up to three pairs of endings. The values are those of the pair with the highest work of separation less the cost of its two cuts, which is the potential's less what the bare slabs gain in DFT.", "check_against_measurements": {"summary": "The works were compared with published values for 30 pairs. The 6 pairs of solid elements, whose values rest on estimated surface energies, were 0.27 J/m² off (root mean square), but the 24 of a metal on a carbide, nitride or boride, mostly measured as liquid drops and then raised by 28% (the median by which the solid metals' calculated surface energies exceed their liquids' measured surface tensions), were 1.3 J/m² too high on average, and their differences hardly beat predicting none (1.15 against 1.26 J/m²). The work functions of 41 faces, nearly all of elements, were 0.31 eV off, and 0.11 eV too low on average. Works between other compounds, and the distance, are unchecked. About a fifth of the library was added after this comparison: most of its magnets, ordered alloys and semimetals, every crystal of over 24 atoms, and those with Pr, Nd or a noble gas.", "properties": {"work of separation": {"bar": "missed, with an error in a change of 1.18 J/m², against a bar of 0.45 and 1.44 for predicting no change", "least_change_taken_as_resolved": "1.45 J/m²"}, "contact potential": {"bar": "missed, with an error in a change of 0.41 eV, against a bar of 0.30 and 0.82 for predicting no change", "least_change_taken_as_resolved": "0.45 eV"}}}, "warnings": ["Nothing tests how far the two crystals would react in time, or whether this interface could be grown. Other faces, endings or oxygen contents can give very different values."], "substrate": {"formula": "WC", "space_group": "P-6m2", "lattice_lengths_A": [2.905, 2.905, 2.833], "face": "(10-11)", "cells_in_the_ending": 1, "outer_planes_before_relaxing": "W, C at 0.3 Å, W at 1.9 Å, C at 2.2 Å", "on_the_relaxed_bare_face": "each element's outermost atom lies at a depth of 0.0 Å for W and 0.2 Å for C", "bare_work_function_eV": 4.2}, "film": {"formula": "Ti2AlC", "space_group": "P6_3/mmc", "lattice_lengths_A": [3.052, 3.052, 13.682], "face": "(0001)", "cells_in_the_ending": 1, "outer_planes_before_relaxing": "Ti, C at 1.1 Å, Ti at 2.3 Å", "on_the_relaxed_bare_face": "each element's outermost atom lies at a depth of 0.0 Å for Ti, 1.1 Å for C and 4.5 Å for Al", "note": "The lattice lengths are the unstrained crystal's, and the bare levels the strained film's.", "bare_work_function_eV": 4.81}, "fit": "8 cells of Ti₂AlC(0001) on 6 of WC(10-11), with [1-540] along [11-2-3], in 66.0 Å² and 148 atoms; the film is strained by +2.7% and −0.4% in the plane and −0.5% along its normal", "values": {"work_of_separation_J_per_m2": 4.93, "shortest_distance_across_A": 2.33, "contact_potential_eV": 0.61}, "standard_errors": {}, "definitions": {"work_of_separation_J_per_m2": "The energy to part the interface into two relaxed slabs, with the film still strained.", "shortest_distance_across_A": "The shortest distance between an atom of the substrate and one of the film.", "contact_potential_eV": "The film's work function less the substrate's, on the bare faces that join."}, "search": ["the learned potential PET-MAD, with D3's dispersion, relaxed 32 placings of 2 pairs of endings, and has a work of separation of 5.61 J/m² for this one", "WC ends, before relaxing and in one cell of its face, in W, C at 0.3 Å, W at 1.9 Å, C at 2.2 Å", "Ti₂AlC ends, before relaxing and in one cell of its face, in Ti, C at 1.1 Å, Ti at 2.3 Å"], "other_endings": ["in the same DFT with Ti₂AlC ending in Al, Ti at 2.3 Å, which ranks 1.16 J/m² behind: contact potential +0.15 eV and work of separation 3.76 J/m², with a bare work function of 4.35 eV for Ti₂AlC and Al–C nearest across (its joined cell's furthest atom, of Al, moved 0.59 Å)"], "bonding": "shortest distance across 2.33 Å (Ti–C, the film's atom first); contacts within 1.17 times their covalent radii and 0.7 Å of both atoms' shortest: Ti–C 9.1 per nm² at 2.33–2.67 Å, Ti–W 21.2 per nm² at 2.67–3.19 Å", "structure": {"cell_A": [[-2.905, 7.577, 0.0], [-7.262, -3.789, 0.0], [0.0, 0.0, 38.4]], "symbols": "C W C W C W C W C W C W C W C W C W C W C W C W C W C W C W C W C W C W C W C W C W C W C W C W C W C W C W C W C W C W C W C W C W C W C W C W C W C W C W C W C W C W Al Ti C Ti Al Ti C Ti Al Ti C Ti Al Ti C Ti Al Ti C Ti Al Ti C Ti Al Ti C Ti Al Ti C Ti Al Ti C Ti Al Ti C Ti Al Ti C Ti Al Ti C Ti Al Ti C Ti Al Ti C Ti Al Ti C Ti Al Ti C Ti", "substrate_atoms": 84, "positions_from_the_learned_potential_A": [[-4.36, 6.73, 6.69], [-5.81, 5.19, 6.98], [-4.36, 4.65, 8.54], [-4.36, 6.81, 8.83], [-2.91, -1.28, 10.43], [-4.36, 4.69, 10.74], [-5.81, 4.18, 12.31], [-2.9, -1.22, 12.63], [-4.36, 5.85, 14.2], [-5.81, 4.23, 14.51], [-2.91, -0.07, 16.08], [-4.37, 5.89, 16.43], [-5.84, 5.37, 18.03], [-7.26, 3.75, 18.23], [-2.91, 2.94, 6.69], [-4.36, 1.4, 6.98], [-2.91, 0.86, 8.54], [-2.91, 3.02, 8.83], [-4.36, 2.51, 10.43], [-2.9, 0.9, 10.74], [-4.36, 0.39, 12.31], [-4.36, 2.57, 12.63], [-2.9, 2.05, 14.21], [-4.36, 0.44, 14.52], [-4.35, 3.72, 16.04], [-2.89, 2.1, 16.43], [-4.34, 1.63, 18.02], [-5.85, -0.01, 18.22], [-8.72, 2.94, 6.69], [-2.9, 5.19, 6.98], [-8.72, 0.86, 8.54], [-8.72, 3.02, 8.83], [-2.91, 6.3, 10.43], [-8.71, 0.9, 10.74], [-2.9, 4.18, 12.31], [-2.9, 6.35, 12.63], [-8.72, 2.06, 14.2], [-2.9, 4.23, 14.51], [-2.91, 7.51, 16.07], [-8.71, 2.11, 16.41], [-2.9, 5.41, 18.01], [-4.33, 3.78, 18.21], [-7.26, -0.84, 6.69], [-1.45, 1.4, 6.98], [-7.26, -2.93, 8.54], [-7.26, -0.77, 8.83], [-1.45, 2.51, 10.43], [-7.26, -2.89, 10.74], [-1.45, 0.39, 12.31], [-1.45, 2.57, 12.63], [-7.26, -1.73, 14.21], [-1.45, 0.44, 14.52], [-1.45, 3.72, 16.06], [-7.27, -1.7, 16.45], [-1.48, 1.6, 18.14], [-2.99, -0.05, 18.25], [-5.81, 2.94, 6.69], [-7.26, 1.4, 6.98], [-5.81, 0.86, 8.54], [-5.81, 3.02, 8.83], [-7.26, 2.51, 10.43], [-5.81, 0.9, 10.74], [-7.26, 0.39, 12.31], [-7.26, 2.57, 12.63], [-5.81, 2.06, 14.2], [-7.26, 0.44, 14.52], [-7.27, 3.72, 16.05], [-5.8, 2.11, 16.41], [-7.24, 1.64, 18.01], [-8.7, 0.01, 18.21], [-4.36, -0.84, 6.69], [-5.81, -2.39, 6.98], [-7.26, 4.65, 8.54], [-4.36, -0.77, 8.83], [-5.81, -1.28, 10.43], [-7.26, 4.69, 10.74], [-8.71, 4.18, 12.31], [-5.81, -1.22, 12.63], [-4.36, -1.73, 14.21], [-8.72, 4.23, 14.52], [-5.81, -0.07, 16.07], [-4.38, -1.7, 16.44], [-5.85, -2.2, 18.12], [-2.95, 7.52, 18.26], [-8.16, 0.71, 31.71], [-6.75, 1.8, 29.49], [-6.45, 0.06, 28.33], [-8.14, 0.69, 27.2], [-6.74, 1.79, 24.96], [-8.16, 0.69, 22.66], [-6.46, 0.06, 21.58], [-6.8, 1.8, 20.29], [-3.99, 4.02, 31.71], [-2.58, 5.12, 29.49], [-2.27, 3.38, 28.33], [-3.97, 4.01, 27.2], [-2.57, 5.1, 24.96], [-3.96, 3.99, 22.65], [-2.27, 3.36, 21.53], [-2.64, 5.15, 20.31], [-7.07, 3.55, 31.71], [-5.66, 4.64, 29.49], [-5.36, 2.9, 28.33], [-7.05, 3.53, 27.2], [-5.65, 4.63, 24.96], [-7.03, 3.5, 22.68], [-5.36, 2.89, 21.51], [-5.69, 4.68, 20.37], [-2.9, 6.86, 31.71], [-8.75, 4.17, 29.49], [-8.45, 2.43, 28.33], [-2.88, 6.85, 27.2], [-8.74, 4.16, 24.96], [-2.86, 6.83, 22.72], [-8.45, 2.42, 21.53], [-8.74, 4.21, 20.47], [-3.08, -1.19, 31.71], [-1.67, -0.09, 29.49], [-4.27, 5.75, 28.33], [-3.06, -1.2, 27.2], [-1.66, -0.1, 24.96], [-3.04, -1.2, 22.75], [-4.27, 5.75, 21.56], [-1.63, -0.04, 20.53], [-6.17, -1.66, 31.71], [-4.76, -0.57, 29.49], [-4.45, -2.31, 28.33], [-6.15, -1.68, 27.2], [-4.75, -0.58, 24.96], [-6.14, -1.66, 22.75], [-7.34, 5.26, 21.64], [-4.71, -0.6, 20.54], [-1.99, 1.65, 31.71], [-7.84, -1.04, 29.49], [-7.54, -2.78, 28.33], [-1.97, 1.64, 27.2], [-7.83, -1.05, 24.96], [-1.99, 1.67, 22.73], [-7.52, -2.77, 21.68], [-7.8, -1.12, 20.43], [-5.08, 1.18, 31.71], [-3.67, 2.27, 29.49], [-3.36, 0.54, 28.33], [-5.06, 1.17, 27.2], [-3.66, 2.26, 24.96], [-5.08, 1.19, 22.69], [-3.37, 0.55, 21.65], [-3.66, 2.22, 20.33]], "relaxed_positions_A": [[-4.36, 6.73, 6.69], [-5.81, 5.19, 6.98], [-4.36, 4.65, 8.54], [-4.36, 6.81, 8.83], [-2.91, -1.28, 10.43], [-4.36, 4.69, 10.74], [-5.81, 4.18, 12.31], [-2.9, -1.22, 12.63], [-4.36, 5.86, 14.2], [-5.81, 4.24, 14.5], [-2.91, -0.05, 16.08], [-4.36, 5.91, 16.4], [-5.82, 5.37, 18.01], [-7.28, 3.8, 18.21], [-2.91, 2.94, 6.69], [-4.36, 1.4, 6.98], [-2.91, 0.86, 8.54], [-2.91, 3.02, 8.83], [-4.36, 2.51, 10.43], [-2.9, 0.9, 10.74], [-4.36, 0.39, 12.31], [-4.36, 2.57, 12.63], [-2.91, 2.06, 14.2], [-4.36, 0.45, 14.51], [-4.36, 3.74, 16.04], [-2.91, 2.12, 16.42], [-4.34, 1.67, 18.04], [-5.83, 0.03, 18.19], [-8.72, 2.94, 6.69], [-2.9, 5.19, 6.98], [-8.72, 0.86, 8.54], [-8.72, 3.02, 8.83], [-2.91, 6.3, 10.43], [-8.71, 0.9, 10.74], [-2.9, 4.18, 12.31], [-2.9, 6.35, 12.63], [-8.72, 2.07, 14.2], [-2.91, 4.24, 14.5], [-2.91, 7.53, 16.08], [-8.71, 2.12, 16.4], [-2.89, 5.41, 18.0], [-4.34, 3.82, 18.18], [-7.26, -0.84, 6.69], [-1.45, 1.4, 6.98], [-7.26, -2.93, 8.54], [-7.26, -0.77, 8.83], [-1.45, 2.51, 10.43], [-7.26, -2.89, 10.74], [-1.45, 0.39, 12.31], [-1.45, 2.57, 12.63], [-7.26, -1.72, 14.21], [-1.46, 0.45, 14.51], [-1.45, 3.73, 16.06], [-7.27, -1.68, 16.43], [-1.48, 1.62, 18.21], [-2.99, -0.04, 18.21], [-5.81, 2.94, 6.69], [-7.26, 1.4, 6.98], [-5.81, 0.86, 8.54], [-5.81, 3.02, 8.83], [-7.26, 2.51, 10.43], [-5.81, 0.9, 10.74], [-7.26, 0.39, 12.31], [-7.26, 2.57, 12.63], [-5.81, 2.06, 14.2], [-7.26, 0.45, 14.51], [-7.27, 3.74, 16.05], [-5.8, 2.13, 16.4], [-7.24, 1.66, 18.01], [-8.69, 0.03, 18.18], [-4.36, -0.84, 6.69], [-5.81, -2.39, 6.98], [-7.26, 4.65, 8.54], [-4.36, -0.77, 8.83], [-5.81, -1.28, 10.43], [-7.26, 4.69, 10.74], [-8.71, 4.18, 12.31], [-5.81, -1.22, 12.63], [-4.36, -1.72, 14.2], [-8.72, 4.24, 14.5], [-5.82, -0.06, 16.07], [-4.37, -1.68, 16.41], [-5.84, -2.19, 18.11], [-2.95, 7.55, 18.24], [-8.13, 0.7, 31.75], [-6.72, 1.79, 29.52], [-6.42, 0.05, 28.37], [-8.11, 0.68, 27.23], [-6.71, 1.78, 25.0], [-8.13, 0.69, 22.66], [-6.43, 0.06, 21.58], [-6.78, 1.8, 20.29], [-3.95, 4.01, 31.75], [-2.54, 5.11, 29.52], [-2.24, 3.37, 28.37], [-3.93, 4.0, 27.23], [-2.53, 5.09, 25.0], [-3.94, 3.99, 22.66], [-2.25, 3.37, 21.55], [-2.6, 5.16, 20.3], [-7.04, 3.54, 31.75], [-5.63, 4.63, 29.52], [-5.33, 2.89, 28.37], [-7.02, 3.52, 27.23], [-5.62, 4.62, 25.0], [-7.01, 3.5, 22.72], [-5.34, 2.89, 21.54], [-5.67, 4.67, 20.4], [-2.86, 6.85, 31.75], [-8.72, 4.16, 29.52], [-8.41, 2.42, 28.37], [-2.84, 6.84, 27.23], [-8.71, 4.15, 25.0], [-2.84, 6.82, 22.75], [-8.43, 2.42, 21.56], [-8.73, 4.2, 20.51], [-3.05, -1.2, 31.75], [-1.64, -0.1, 29.52], [-4.24, 5.74, 28.37], [-3.03, -1.21, 27.23], [-1.63, -0.12, 25.0], [-3.02, -1.2, 22.76], [-4.25, 5.75, 21.58], [-1.6, -0.04, 20.52], [-6.13, -1.67, 31.75], [-4.72, -0.58, 29.52], [-4.42, -2.32, 28.37], [-6.11, -1.69, 27.23], [-4.71, -0.59, 25.0], [-6.12, -1.66, 22.76], [-7.32, 5.25, 21.66], [-4.7, -0.62, 20.52], [-1.96, 1.64, 31.75], [-7.81, -1.05, 29.52], [-7.51, -2.79, 28.37], [-1.94, 1.63, 27.23], [-7.8, -1.06, 25.0], [-1.97, 1.67, 22.73], [-7.5, -2.77, 21.69], [-7.8, -1.12, 20.42], [-5.04, 1.17, 31.75], [-3.63, 2.26, 29.52], [-3.33, 0.53, 28.37], [-5.02, 1.16, 27.23], [-3.62, 2.25, 25.0], [-5.05, 1.18, 22.68], [-3.34, 0.55, 21.63], [-3.63, 2.23, 20.31]], "largest_force_eV_per_A": 0.031}, "run_times": ["structure search with the learned potential PET-MAD and D3 (148 atoms): 190 s on 16 vCPUs (AMD EPYC).", "r²SCAN+rVV10 relaxation of a slab in our DFT code, 5 runs (64 to 148 atoms): 73 to 386 s each on 16 vCPUs (AMD EPYC, Intel Xeon).", "r²SCAN+rVV10 single point of a slab in our DFT code, 5 runs (64 to 148 atoms): 45 to 352 s each on 16 vCPUs (AMD EPYC, Intel Xeon)."]}